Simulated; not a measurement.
{"formula": "HoCrTeO6", "space_group": "P-31c", "property": "electronic permittivity and Born charges", "method": {"name": "HSE06 perturbation theory, with the ions held, on the structure from r²SCAN+U (U = 1 eV on Cr), in its magnetic order and averaged over that order's domains", "program": "our DFT code", "known_error": "In our tests of HSE06 on 15 magnetic insulators, beside four in which it gave no value or didn't finish, the electronic permittivity was typically 6% from the measured one, and no crystal's mean error was much over 10%, except in two compounds of Eu, whose values were 20 and 51% too high, but no tested crystal had 4f in the core."}, "notes": ["The indices and the reflectance, at normal incidence, hold well below the gap and above the vibrations, and the polarisability is by Clausius and Mossotti's relation. A single permittivity is a mean over directions, and the single index and the reflectance follow from the mean electronic permittivity. The principal indices are listed lowest first, and the birefringence is their spread.", "Tensors have x along a and y in the plane of a and b, and a Born tensor is that of the atom at its site's listed position, with a row for each direction of the field.", "The structure's stability wasn't tested in HSE06.", "The values leave out spin–orbit coupling.", "The remaining notes are on the crystal's structure and ground state.", "Ho is calculated as trivalent, with its 4f electrons held in the core, so their moment and levels are left out. Its PAW file is pslibrary's, regenerated with an added f projector that was set by agreement with VASP.", "In our tests on oxides, the gap in r²SCAN with a U missed measured ones by 0.5 eV on average, and was about as often too wide as too narrow.", "The ground state's values with spin–orbit coupling are our DFT code's without it, plus the changes that VASP finds in r²SCAN+U, since our DFT code can't add it with our PAW files that hold 4f electrons in the core.", "r²SCAN+U can choose the wrong magnetic order, or give one to a crystal that really has none."], "caution": "Some of these results are doubtful; see the notes after them.", "values": {"electronic_permittivity": 3.81, "refractive_index": 1.95, "principal_refractive_indices": [1.848, 2.003, 2.003], "birefringence": 0.155, "reflectance_below_the_gap": 0.104, "electronic_polarisability_Å3_per_formula_unit": 12.6, "electronic_permittivity_tensor": [[4.01, 0, 0], [0, 4.01, 0], [0, 0, 3.42]], "born_charges_e": [{"site": "Ho", "mean": 4.29, "tensor": [[4.02, -0.15, 0], [0.15, 4.02, 0], [0, 0, 4.84]]}, {"site": "Cr", "mean": 2.97, "tensor": [[3.45, 0, 0], [0, 3.45, 0], [0, 0, 2.01]]}, {"site": "Te", "mean": 5.08, "tensor": [[5.62, 0, 0], [0, 5.62, 0], [0, 0, 4.0]]}, {"site": "O", "mean": -2.06, "tensor": [[-2.31, -0.2, 0.39], [-0.13, -2.06, -0.6], [0.36, -0.71, -1.81]]}]}, "structure": {"cell": {"a": 5.113, "c": 9.656}, "sites": [["Ho", "2b", 0, 0, 0], ["Cr", "2c", "1/3", "2/3", 0.25], ["Te", "2d", "2/3", "1/3", 0.25], ["O", "12i", 0.009, 0.3642, 0.6395]], "relaxed_in": "r²SCAN+U (U = 1 eV on Cr)", "starting_structure": "a calculated one from the Materials Project"}, "ground_state": {"method": "r²SCAN+U", "program": "our DFT code", "energy_above_hull_meV_per_atom": 0, "magnetic_order_without_4f_moments": "antiferromagnetic"}, "notes_on_the_results": {"notes": ["The field's k-mesh was a little too coarse. So HSE06's response is corrected by half of the change that PBEsol+U shows from that mesh to a converged one, since HSE06's electronic permittivity changed by about that share in our tests. Uncorrected, the mean electronic permittivity is 3.77.", "The remaining notes are on the crystal's structure and ground state.", "Learned potentials relaxed some other structures of this formula and put them higher, and DFT didn't calculate them, so one may still be lower."]}, "run_times": {"this_property": ["Our DFT code, HSE06 single point (36 atoms, 6 k-points, spin-polarised): 3.5 min on 16 vCPUs (Intel Xeon).", "Our DFT code, HSE06 DFPT permittivity and Born charges with their ground state (36 atoms, 6 k-points, spin-polarised): 27 min on 32 vCPUs (Intel Xeon).", "Our DFT code, PBEsol+U single point (36 atoms, 24 k-points, spin-polarised): 53 s on 4 vCPUs (AMD EPYC).", "Our DFT code, PBEsol+U single point (36 atoms, 90 k-points, spin-polarised): 88 s on 16 vCPUs (Intel Xeon).", "Our DFT code, PBEsol+U single point with band energies, 2 runs (36 atoms, 90 k-points, spin-polarised): 84 s (bands at 10 k-points) and 1.9 min (bands at 47 k-points) on 16 vCPUs (Intel Xeon).", "Our DFT code, PBEsol+U DFPT permittivity and Born charges with their ground state, 2 runs (36 atoms, spin-polarised): 4.1 min (6 k-points) and 6.7 min (45 k-points, 96-point k-mesh for the field's response in a reduced basis) on 16 vCPUs.", "Together these used 20 vCPU-hours."]}}